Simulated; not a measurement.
{"formula": "LuCoC2", "space_group": "Amm2", "property": "the elastic constants, and the bulk, shear and Young's moduli, in a hybrid", "method": {"name": "small strains in a hybrid, starting from the crystal as relaxed in HSEsol", "program": "dft", "run_in": "HSEsol", "as_run": ["The DFT code strained the relaxed crystal in HSEsol. Its stresses are corrected for a coarse k-mesh by runs of r²SCAN. r²SCAN has next to no gap there, so a second coarse mesh checks that correction."], "by_quantity": ["bulk modulus: HSEsol, Hill's mean"], "in_general": "The crystal is strained slightly along each independent direction, in the hybrid that relaxed it and its own magnetic order. Each cell's atoms are relaxed on a coarse k-mesh, and r²SCAN's change of stress on a fine one corrects for that, except in a magnetic or correlated insulator, or where a strain nearly closes r²SCAN's gap. The moduli are Hill's means at 0 K. The DFT code relaxes the crystal and each strained cell's atoms, and gives the stresses. Our own scripts combine them and fit the constants.", "caveats": ["Those differ slightly, which adds to the error of any difference between the runs, and can by itself fail a check."]}, "values": {"bulk_modulus_in_GPa": 200, "shear_modulus_in_GPa": 113, "Young's_modulus_in_GPa": 286}, "structure": {"cell": {"a": 3.382, "b": 4.397, "c": 5.916}, "sites": [["Lu", "2a", 0, 0, 0], ["Co", "2b", 0.5, 0, 0.3843], ["C", "4e", 0.5, 0.155, 0.6886]], "relaxed_in": "HSEsol", "starting_structure": "a calculated one from the Materials Project"}, "notes_on_the_results": {"notes": ["The DFT code strained the relaxed crystal in HSEsol. Its stresses are corrected for a coarse k-mesh by runs of r²SCAN. r²SCAN has next to no gap there, so a second coarse mesh checks that correction.", "Elastic constants in GPa (atoms relaxed under strains of about 2%, x along a and y in the plane of a and b): C₁₁ = 259, C₁₂ = 90.3, C₁₃ = 96.3, C₂₂ = 466, C₂₃ = 216, C₃₃ = 383, C₄₄ = 165, C₅₅ = 88.1, C₆₆ = 99.4.", "A polycrystal, by Hill's mean: bulk modulus 200 GPa, shear modulus 113 GPa, Young's modulus 286 GPa, Poisson's ratio 0.26.", "With 756 k-points on the coarse mesh in place of 729, the bulk and shear moduli are 201 and 113 GPa, and single strains' stiffnesses move by up to 1%.", "Held at HSEsol's lattice and not its own, and with its atoms relaxed, r²SCAN gives a bulk modulus of 208 GPa and a shear modulus of 116 GPa."], "on_the_method": {"caveats": ["With 756 k-points on the coarse mesh in place of 729, the bulk and shear moduli are 201 and 113 GPa, and single strains' stiffnesses move by up to 1%."]}}, "run_times": {"this_calculation": ["r²SCAN relaxation in a fixed cell for the elastic constants, 7 runs (4 atoms, 8,800 k-points): from 2.5 min (5 steps) to 4.5 min (6 steps) on 16 vCPUs, summing to 26 min.", "HSEsol relaxation in a fixed cell for the elastic constants, 6 runs (4 atoms, 9×9×9 k-mesh): from 4.8 min (4 steps) to 17 min (6 steps) on 16 vCPUs, summing to 49 min.", "r²SCAN single point for the elastic constants, 12 runs (4 atoms): from 9 s (9×9×9 k-mesh) to 15 s (756 k-points) on 4 vCPUs (AMD EPYC), summing to 2.5 min.", "r²SCAN single point for the elastic constants, 6 runs (4 atoms, 8,800 k-points): 34 s to 2.1 min each on 16 vCPUs, summing to 6.8 min.", "HSEsol single point for the elastic constants, 6 runs (4 atoms, 756 k-points): 93 s to 3.9 min each on 16 vCPUs, summing to 14 min.", "Together these used 26 vCPU-hours."]}}